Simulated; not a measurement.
{"formula": "GaBO3", "space_group": "R-3c", "property": "electronic permittivity and Born charges", "method": {"name": "HSE06 perturbation theory, with the ions held, on the structure from r²SCAN", "program": "dft", "known_error": "In our tests of HSE06 on 19 crystals without moments, the electronic permittivity was typically 2% from the measured one, and at worst 35% too low."}, "notes": ["The indices and the reflectance, at normal incidence, hold well below the gap and above the vibrations, and the polarisability is by Clausius and Mossotti's relation. A single permittivity is a mean over directions, and the single index and the reflectance follow from the mean electronic permittivity. The principal indices are listed lowest first, and the birefringence is their spread.", "Tensors have x along a and y in the plane of a and b, and a Born tensor is that of the atom at its site's listed position, with a row for each direction of the field.", "The structure's stability wasn't tested in HSE06.", "The remaining notes are on the crystal's structure and ground state.", "The gap in r²SCAN is typically 20 to 30% too narrow, by our tests."], "structure": {"cell": {"a": 4.572, "c": 14.198}, "sites": [["Ga", "6b", 0, 0, 0], ["B", "6a", 0, 0, 0.25], ["O", "18e", 0.301, 0, 0.25]], "relaxed_in": "r²SCAN", "starting_structure": "a measured one from the Crystallography Open Database"}, "values": {"electronic_permittivity": 3.36, "refractive_index": 1.83, "principal_refractive_indices": [1.773, 1.862, 1.862], "birefringence": 0.089, "reflectance_below_the_gap": 0.086, "electronic_polarisability_Å3_per_formula_unit": 4.5, "electronic_permittivity_tensor": [[3.47, 0, 0], [0, 3.47, 0], [0, 0, 3.14]], "born_charges_e": [{"site": "Ga", "mean": 3.48, "tensor": [[3.48, 0.11, 0], [-0.11, 3.48, 0], [0, 0, 3.46]]}, {"site": "B", "mean": 2.27, "tensor": [[2.87, 0, 0], [0, 2.87, 0], [0, 0, 1.07]]}, {"site": "O", "mean": -1.92, "tensor": [[-2.55, 0, 0], [0, -1.69, -0.4], [0, -0.32, -1.51]]}]}, "ground_state": {"method": "r²SCAN", "program": "dft", "energy_above_hull_meV_per_atom": 0, "magnetic_order": "none"}, "run_times": {"this_property": ["HSE06 single point (10 atoms, 25 k-points): 8 s on 16 vCPUs (AMD EPYC).", "HSE06 DFPT permittivity and Born charges with their ground state (10 atoms, 25 k-points, 72-point k-mesh for the field's response in a reduced basis, 3×3×3 k-mesh for the exact exchange in that response): 4.5 min on 16 vCPUs (AMD EPYC).", "Together these used 74 vCPU-minutes."]}}